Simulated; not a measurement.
{"formula": "CrNi2", "space_group": "Immm", "property": "plasma frequency and Fermi velocity", "method": {"name": "r²SCAN", "program": "The DFT code and BoltzTraP2 26.3.1", "known_error": "In our tests on 28 metals, its plasma frequencies missed the measured ones by 13% in the median and were mostly too high, most of all in the magnets Fe and FeSn, at 1.7 and 2.6 times the measured."}, "notes": ["BoltzTraP2 interpolated the bands from 4617 irreducible k-points. The sums over the Fermi surface are at 300 K, without spin–orbit coupling. The plasma frequency is Drude's, unscreened. All electrons are taken to have one mean free path λ, which isn't calculated. Correlations that make electrons heavier are left out.", "These are the figures of the magnetic order that is given, and can change much with that order.", "The remaining notes are on the crystal's structure and ground state.", "r²SCAN puts the magnetic metals Cr, Fe and Co too low in energy beside many of their compounds, so one that has been made can seem unstable, most of all where that element is among its competing phases.", "r²SCAN can give a metal moments that are too large, or that the real one lacks, and can choose the wrong order."], "caution": "The crystal's structure or ground state is in some doubt; see the notes after the results.", "values": {"plasma_frequency_eV": 3.27, "rms_fermi_velocity_1e5_m_per_s": 2.2, "resistivity_times_mean_free_path_1e-16_ohm_m2": 11.7, "lowest_plasma_frequency_eV": 2.96, "highest_plasma_frequency_eV": 3.57, "resistivity_times_mean_free_path_along_best_axis_1e-16_ohm_m2": 9.68, "resistivity_times_mean_free_path_along_worst_axis_1e-16_ohm_m2": 16.1}, "structure": {"cell": {"a": 2.492, "b": 3.576, "c": 7.476}, "sites": [["Cr", "2a", 0, 0, 0], ["Ni", "4i", 0, 0, 0.3308]], "relaxed_in": "r²SCAN", "starting_structure": "a calculated one from the Alexandria database"}, "ground_state": {"method": "r²SCAN", "program": "dft", "energy_above_hull_meV_per_atom": 12, "magnetic_order": "antiferromagnetic"}, "notes_on_the_results": {"notes": ["The plasma frequency is 3.57 eV along b, 3.27 along c and 2.96 along a, with a root mean square of 3.27. On their own k-mesh, these sums have 0.94 states per eV and atom at the Fermi level.", "The resistivity times λ is 9.68 × 10⁻¹⁶ Ω m² along b, 11.0 along c and 16.1 along a, with a harmonic mean of 11.7.", "The remaining notes are on the crystal's structure and ground state.", "Learned potentials relaxed some other structures of this formula and put them higher, and DFT didn't calculate them, so one may still be lower.", "In its magnetic order, a distortion shifts atoms by up to 0.01 Å, which is averaged out in the structure that is given."]}, "run_times": {"this_property": ["r²SCAN single point with band energies, 26 runs (12 atoms, 1,920 k-points, spin-polarised): from 28 s (bands at 108 k-points) to 80 s (bands at 320 k-points) on 16 vCPUs, summing to 20 min.", "BoltzTraP2, band interpolation and Boltzmann transport, 4 runs (12 atoms, 26 bands): from 12 s (108 irreducible k-points) to 40 s (1,729 irreducible k-points) on 4 vCPUs (AMD EPYC), summing to 82 s.", "BoltzTraP2, band interpolation and Boltzmann transport (12 atoms, 26 bands, 4,617 irreducible k-points): 82 s on 32 vCPUs (AMD EPYC).", "Together these used 6.2 vCPU-hours."]}}